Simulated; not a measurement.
{"formula": "Ni7ZnAs2", "space_group": "I4/mmm", "property": "electric field gradients and quadrupole couplings", "method": {"name": "r²SCAN", "program": "our DFT code", "known_error": "In our tests on 74 crystals, 83 quadrupole couplings of various elements lay typically 10% from the measured ones, and within 25% four times in five, though small ones can be far off."}, "notes": ["The gradients are for atoms at rest. Vzz is the tensor's principal value of largest size. A coupling is the size of eQVzz/h, for the isotope's tabulated quadrupole moment Q (Stone, IAEA, INDC(NDS)-0833, 2021). A site's number counts its element's sites in the structure's order."], "caution": "Some of these results are doubtful; see the notes after them.", "structure": {"cell": {"a": 3.654, "c": 18.413}, "sites": [["Ni", "2a", 0, 0, 0], ["Ni", "4d", 0, 0.5, 0.25], ["Ni", "8g", 0, 0.5, 0.0925], ["Zn", "2b", 0, 0, 0.5], ["As", "4e", 0, 0, 0.1694]], "relaxed_in": "r²SCAN", "starting_structure": "a calculated one from the Alexandria database"}, "values": {"sites": {"Ni1": {"Vzz_1e21_V_per_m2": -1.12, "asymmetry": 0.0, "isotope": "61Ni", "quadrupole_coupling_size_MHz": 4.4, "highest_NQR_line_MHz": 2.2}, "Ni2": {"Vzz_1e21_V_per_m2": 0.59, "asymmetry": 0.0, "isotope": "61Ni", "quadrupole_coupling_size_MHz": 2.33, "highest_NQR_line_MHz": 1.16}, "Ni3": {"Vzz_1e21_V_per_m2": -1.85, "asymmetry": 0.59, "isotope": "61Ni", "quadrupole_coupling_size_MHz": 7.23, "highest_NQR_line_MHz": 3.82}, "Zn": {"Vzz_1e21_V_per_m2": -0.87, "asymmetry": 0.0, "isotope": "67Zn", "quadrupole_coupling_size_MHz": 2.57, "highest_NQR_line_MHz": 0.772}, "As": {"Vzz_1e21_V_per_m2": 0.15, "asymmetry": 0.0, "Vzz_axis": "along c", "isotope": "75As", "quadrupole_coupling_size_MHz": 1.16, "highest_NQR_line_MHz": 0.58}}}, "ground_state": {"method": "r²SCAN", "program": "our DFT code", "energy_above_hull_meV_per_atom": 29, "magnetic_order": "none"}, "notes_on_the_results": {"notes": ["At As, a coarser mesh of k-points changes the gradient by 8%.", "By Löwdin's projections, As's p orbital along the axis of Vzz holds 1.32 electrons, and the two across it 1.31 each on average. These counts move charge from anions to cations, so they compare only between sites with like neighbours, and to about 0.03 electron. In our tests an imbalance of under 0.2 electron followed the gradient poorly.", "The gradient at Ni1, Ni2 and Ni3 is less sure than the known error says. In our repeats of gradients over 0.3 × 10²¹ V/m² that passed our other checks, our DFT code's and VASP's sizes differed by over a quarter at 17 of 48 sites of Ni and 12 of 44 of Ir, against 4% of all others.", "At Ni1, Ni2, Ni3 and Zn, a coarser mesh of k-points may change the gradient by up to a quarter, or by 0.04 × 10²¹ V/m² where it is small."]}, "run_times": {"this_property": ["Our DFT code, r²SCAN single point with electric field gradients (10 atoms, 3,456 k-points): 25 s on 16 vCPUs (AMD EPYC).", "Our DFT code, r²SCAN single point with electric field gradients (10 atoms, 1,600 k-points): 51 s on 4 vCPUs (AMD EPYC).", "Our DFT code, r²SCAN single point (10 atoms, 800 k-points): 42 s on 4 vCPUs (AMD EPYC).", "Together these used 13 vCPU-minutes."]}}